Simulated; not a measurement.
{"material": "amorphous Pr₀.₅Si₀.₅O₁.₀₇N₀.₄₆ on GaN", "family": "amorphous insulators on GaN and silicon carbide", "design": {"channel": "GaN", "host": "Si", "guest": "Pr", "share": 0.5, "nitrogen": 0.3}, "what": "one cell of amorphous Pr₀.₅Si₀.₅O₁.₀₇N₀.₄₆", "formula": "Pr21N19O45Si21", "method": "Quenched from the melt with the learned potential PET-MAD, which also gave the vibrations, and relaxed with its cell in r²SCAN (our DFT code). The gap with vibrations is from one snapshot, so its difference from the gap at rest is noisy. A gap is at Γ. It passes over one filled level for every 20 anions, and up to as many empty ones that are spread over fewer than ten atoms. The optical permittivity is from r²SCAN in VASP.", "check_against_measurements": {"summary": "Barriers for holes were compared with 18 photoemission values from three groups, mostly of simple oxides on GaN. A change of insulator within one group's values was 0.63 eV off, against 1.03 eV for predicting no change, but among the metal oxides alone it was hardly better than predicting no change. Barriers for electrons failed the same check (1.6 eV off, no better than no change), and oxynitrides, the interface's own dipole and the other properties are unchecked.", "properties": {"barrier for holes": {"bar": "missed, with an error in a change of 0.63 eV, where 0.5 was allowed and predicting no change gives 1.03", "least_change_taken_as_resolved": "0.65 eV"}}, "failed": {"barrier for electrons": "an error in a change of 1.63 eV, against a bar of 0.50 and 1.60 for predicting no change"}}, "known_limit": "Against 12 measured cases on GaN and SiC, ten of this method's conduction edges were within about 0.8 eV, as often high as low. MgO's was about 3 eV too low, and that of an oxide of Al and Ti 1.5 eV too high. So a change in the barrier for electrons between insulators was no better than predicting none. Where our DFT code holds a lanthanide's 4f shell in the core, it uses pslibrary's PAW files with an added f projector. That projector was set by agreement with VASP, so a repeat in VASP isn't wholly independent.", "caveats": ["The learned potential treated Pr as La. DFT has Pr with its 4f shell in the core, so the edges leave out any 4f levels.", "By our own rule, a cell is partly crystallised if its cations' strongest Bragg peak is over half a perfect crystal's. Glassy ones have 0.15 to 0.4 of it, and some lie between.", "The hybrid's gaps of these glasses can miss those of real films by about 2 eV either way. Silica's is 9.9 eV against a measured 8.9 (Afanas'ev and Stesmans, 2000), and MgO's barriers on GaN are 2.3 eV for holes and 0.1 for electrons, against a measured 1.2 and 2.8 (Supardan and colleagues, 2019)."], "quench_ps": 13.8, "partly_crystallised": false, "density_g_cm3": 4.92, "optical_permittivity_zz": 3.849, "gap_ev": {"r2scan": 3.19, "hse06": 3.995, "dielectric_dependent_pbe0": 4.81, "dielectric_dependent_pbe0_with_vibrations": 4.609}, "cations": {"Pr": {"anions_around": 7.143, "median_bond_angstrom": 2.534}, "Si": {"anions_around": 4.0, "median_bond_angstrom": 1.676}}, "largest_force_left_ev_angstrom": 0.179, "structure_from_learned_potential": {"lattice_angstrom": [[11.624, 0.0, 0.0], [0.0, 11.624, 0.0], [0.0, 0.0, 11.624]], "sites_fractional": [["O", 0.9355, 0.9512, 0.8675], ["O", 0.8817, 0.4914, 0.2434], ["O", 0.2948, 0.7901, 0.7245], ["O", 0.9359, 0.9103, 0.0774], ["N", 0.3175, 0.6198, 0.4107], ["N", 0.443, 0.3749, 0.8119], ["Si", 0.3618, 0.5, 0.8198], ["Si", 0.3852, 0.4816, 0.0682], ["Si", 0.9232, 0.6304, 0.74], ["O", 0.4217, 0.5871, 0.7241], ["Pr", 0.9409, 0.5752, 0.435], ["O", 0.482, 0.3849, 0.5013], ["N", 0.9424, 0.1428, 0.3492], ["Si", 0.5474, 0.3693, 0.9104], ["Si", 0.693, 0.1238, 0.627], ["O", 0.0018, 0.4557, 0.0581], ["Pr", 0.7135, 0.5806, 0.0111], ["Si", 0.3542, 0.3246, 0.5065], ["O", 0.7454, 0.9963, 0.9789], ["O", 0.3596, 0.2177, 0.5948], ["Pr", 0.5868, 0.4611, 0.6603], ["Pr", 0.2718, 0.0647, 0.4831], ["Pr", 0.4945, 0.8506, 0.6305], ["O", 0.0813, 0.577, 0.2446], ["N", 0.2326, 0.8217, 0.0892], ["N", 0.5908, 0.2359, 0.9647], ["Pr", 0.1977, 0.7457, 0.318], ["O", 0.6348, 0.231, 0.7007], ["O", 0.0935, 0.2975, 0.3145], ["N", 0.9137, 0.6792, 0.1006], ["Pr", 0.2375, 0.6069, 0.6032], ["O", 0.3364, 0.1404, 0.9307], ["O", 0.2482, 0.4118, 0.5139], ["O", 0.8214, 0.6412, 0.8341], ["Si", 0.738, 0.853, 0.3614], ["N", 0.7333, 0.3608, 0.1307], ["Pr", 0.0115, 0.0825, 0.7082], ["N", 0.7806, 0.409, 0.6128], ["O", 0.9806, 0.5035, 0.6982], ["Pr", 0.4998, 0.6338, 0.3361], ["N", 0.7275, 0.3775, 0.3727], ["O", 0.6119, 0.736, 0.9719], ["O", 0.6668, 0.4307, 0.8612], ["Si", 0.8938, 0.805, 0.1746], ["Pr", 0.7244, 0.85, 0.8383], ["Pr", 0.9209, 0.2759, 0.1677], ["Pr", 0.5643, 0.2186, 0.3874], ["N", 0.4231, 0.8163, 0.2459], ["O", 0.1479, 0.9495, 0.6192], ["N", 0.7576, 0.1825, 0.5022], ["Si", 0.4706, 0.9037, 0.3514], ["O", 0.0346, 0.7023, 0.7753], ["Pr", 0.242, 0.447, 0.303], ["Si", 0.2423, 0.9201, 0.7198], ["O", 0.7946, 0.964, 0.4272], ["O", 0.7269, 0.1183, 0.2752], ["O", 0.0998, 0.1661, 0.5202], ["O", 0.1598, 0.0969, 0.0498], ["N", 0.9133, 0.1495, 0.016], ["O", 0.3481, 0.2589, 0.3771], ["O", 0.6248, 0.6347, 0.5486], ["O", 0.5339, 0.2331, 0.1897], ["Si", 0.7404, 0.4497, 0.2492], ["Pr", 0.3399, 0.1694, 0.1362], ["O", 0.3516, 0.9998, 0.6759], ["O", 0.6668, 0.564, 0.2268], ["O", 0.2971, 0.3722, 0.0985], ["O", 0.7867, 0.7402, 0.4332], ["Si", 0.7967, 0.3308, 0.49], ["O", 0.3859, 0.5503, 0.1903], ["Pr", 0.7759, 0.2342, 0.8619], ["Si", 0.3276, 0.9031, 0.1661], ["N", 0.524, 0.4306, 0.045], ["Si", 0.919, 0.3806, 0.6512], ["O", 0.388, 0.894, 0.4631], ["O", 0.502, 0.0346, 0.3172], ["O", 0.5977, 0.8452, 0.3951], ["Si", 0.8102, 0.098, 0.3861], ["Si", 0.0282, 0.2386, 0.4252], ["O", 0.0886, 0.6658, 0.4802], ["N", 0.1916, 0.9591, 0.8512], ["Pr", 0.0685, 0.0135, 0.2108], ["N", 0.9495, 0.3451, 0.4994], ["Si", 0.6011, 0.3098, 0.0944], ["O", 0.4208, 0.9761, 0.0828], ["O", 0.9947, 0.8274, 0.2707], ["O", 0.7024, 0.8237, 0.6398], ["O", 0.5832, 0.0465, 0.5914], ["O", 0.7891, 0.072, 0.7151], ["Pr", 0.0955, 0.3731, 0.8728], ["Pr", 0.6216, 0.0047, 0.1376], ["Si", 0.2068, 0.0891, 0.917], ["Pr", 0.4516, 0.1527, 0.7672], ["O", 0.8577, 0.6623, 0.6158], ["Pr", 0.0838, 0.804, 0.945], ["N", 0.7604, 0.8468, 0.2198], ["Si", 0.7364, 0.7143, 0.5648], ["O", 0.5311, 0.896, 0.8174], ["N", 0.257, 0.996, 0.2635], ["O", 0.139, 0.1821, 0.8354], ["Si", 0.886, 0.0126, 0.9846], ["Pr", 0.4144, 0.7766, 0.9432], ["O", 0.2309, 0.4722, 0.7721], ["Si", 0.977, 0.5583, 0.151], ["N", 0.3529, 0.5645, 0.9518], ["N", 0.9509, 0.2868, 0.7539]]}, "structure_after_r2scan": {"lattice_angstrom": [[11.888, 0.077, 0.426], [0.077, 11.432, -0.45], [0.426, -0.45, 11.295]], "sites_fractional": [["O", 0.9235, 0.9156, 0.8431], ["O", 0.8852, 0.4783, 0.2344], ["O", 0.2688, 0.802, 0.7654], ["O", 0.9399, 0.9058, 0.0666], ["N", 0.387, 0.6777, 0.5003], ["N", 0.4376, 0.389, 0.8342], ["Si", 0.3627, 0.5196, 0.8606], ["Si", 0.3833, 0.4941, 0.1157], ["Si", 0.9243, 0.6354, 0.7191], ["O", 0.4309, 0.6141, 0.7763], ["Pr", 0.9696, 0.6431, 0.3807], ["O", 0.484, 0.3967, 0.5069], ["N", 0.9397, 0.1223, 0.3236], ["Si", 0.538, 0.3849, 0.9312], ["Si", 0.6884, 0.1261, 0.6212], ["O", 0.9956, 0.4224, 0.0324], ["Pr", 0.7055, 0.6086, 0.0292], ["Si", 0.3594, 0.334, 0.5166], ["O", 0.7481, 0.9931, 0.9777], ["O", 0.3649, 0.2305, 0.6054], ["Pr", 0.5886, 0.4611, 0.6826], ["Pr", 0.2694, 0.0754, 0.4935], ["Pr", 0.4924, 0.847, 0.6149], ["O", 0.0797, 0.5532, 0.2156], ["N", 0.2315, 0.8501, 0.0797], ["N", 0.5773, 0.2438, 0.9579], ["Pr", 0.2828, 0.7387, 0.356], ["O", 0.6293, 0.2414, 0.7016], ["O", 0.1073, 0.2624, 0.3062], ["N", 0.9217, 0.6579, 0.0782], ["Pr", 0.2379, 0.6226, 0.6359], ["O", 0.3165, 0.1487, 0.9436], ["O", 0.256, 0.4266, 0.5369], ["O", 0.8184, 0.6588, 0.8163], ["Si", 0.7287, 0.8341, 0.3423], ["N", 0.7367, 0.342, 0.1155], ["Pr", 0.0046, 0.0816, 0.7264], ["N", 0.7745, 0.4077, 0.6137], ["O", 0.9742, 0.4998, 0.6845], ["Pr", 0.5278, 0.5657, 0.3896], ["N", 0.7167, 0.3753, 0.3685], ["O", 0.6134, 0.77, 0.9841], ["O", 0.6535, 0.4532, 0.8793], ["Si", 0.894, 0.7929, 0.1527], ["Pr", 0.7169, 0.8544, 0.8202], ["Pr", 0.9356, 0.243, 0.1401], ["Pr", 0.5707, 0.2091, 0.3874], ["N", 0.4315, 0.8244, 0.221], ["O", 0.1555, 0.9432, 0.6185], ["N", 0.7509, 0.178, 0.4882], ["Si", 0.4807, 0.896, 0.3413], ["O", 0.0418, 0.6971, 0.7461], ["Pr", 0.2036, 0.4356, 0.3307], ["Si", 0.2331, 0.9347, 0.7318], ["O", 0.7825, 0.9519, 0.4037], ["O", 0.7312, 0.1066, 0.2513], ["O", 0.0814, 0.1443, 0.5095], ["O", 0.1306, 0.1339, 0.0714], ["N", 0.9186, 0.1371, 0.9607], ["O", 0.3485, 0.2634, 0.3845], ["O", 0.6413, 0.6144, 0.5559], ["O", 0.5294, 0.2274, 0.194], ["Si", 0.7484, 0.4369, 0.2398], ["Pr", 0.3312, 0.1804, 0.1532], ["O", 0.3463, 0.0031, 0.6882], ["O", 0.6776, 0.5584, 0.2318], ["O", 0.2972, 0.384, 0.1402], ["O", 0.7796, 0.7241, 0.4117], ["Si", 0.7916, 0.3303, 0.4788], ["O", 0.3704, 0.5596, 0.2551], ["Pr", 0.7695, 0.2442, 0.8633], ["Si", 0.3313, 0.9157, 0.1641], ["N", 0.52, 0.4371, 0.0815], ["Si", 0.9098, 0.3758, 0.6362], ["O", 0.3881, 0.9069, 0.4535], ["O", 0.527, 0.0229, 0.3178], ["O", 0.5918, 0.8207, 0.3852], ["Si", 0.8053, 0.0855, 0.3625], ["Si", 0.0197, 0.2142, 0.4114], ["O", 0.1393, 0.6246, 0.4505], ["N", 0.1551, 0.989, 0.8564], ["Pr", 0.0885, 0.984, 0.2115], ["N", 0.9413, 0.3323, 0.4809], ["Si", 0.598, 0.3045, 0.0999], ["O", 0.4205, 0.9894, 0.0772], ["O", 0.9773, 0.8097, 0.2641], ["O", 0.6981, 0.8231, 0.6196], ["O", 0.5785, 0.0499, 0.5893], ["O", 0.7776, 0.0742, 0.7095], ["Pr", 0.0799, 0.3939, 0.8412], ["Pr", 0.6116, 0.9684, 0.1225], ["Si", 0.1843, 0.1187, 0.9309], ["Pr", 0.4501, 0.1607, 0.7799], ["O", 0.8723, 0.6682, 0.5895], ["Pr", 0.0976, 0.803, 0.9229], ["N", 0.7554, 0.8171, 0.1949], ["Si", 0.7439, 0.7036, 0.5525], ["O", 0.5257, 0.8963, 0.8097], ["N", 0.2655, 0.011, 0.2762], ["O", 0.1411, 0.2096, 0.8381], ["Si", 0.885, 0.9969, 0.9645], ["Pr", 0.4178, 0.7798, 0.9399], ["O", 0.2362, 0.5131, 0.8096], ["Si", 0.9762, 0.5344, 0.129], ["N", 0.3592, 0.5785, 0.0036], ["N", 0.9409, 0.2865, 0.739]]}, "run_times": ["r²SCAN and HSE06 on the channel's crystal in our DFT code (4 atoms): 11 s on 16 vCPUs (Intel Xeon).", "melt, quench and vibrations of the glass with PET-MAD, 6 runs (106 atoms): 2,339 to 2,824 s each on 4 vCPUs (AMD EPYC).", "r²SCAN relaxation of the glass in our DFT code, 6 runs (106 atoms): 173 to 941 s each on 16 vCPUs (AMD EPYC, Intel Xeon).", "levels of the glass in our DFT code, once with HSE06 and twice with dielectric-dependent PBE0, 6 runs (106 atoms): 170 to 222 s each on 16 vCPUs (AMD EPYC).", "melt and quench of the insulator on the channel with PET-MAD, 10 runs (287 atoms): 874 to 1,986 s each on 16 vCPUs (AMD EPYC, Intel Xeon).", "r²SCAN relaxation of the stack in our DFT code, 10 runs (377 atoms): 441 to 868 s each on 16 vCPUs (AMD EPYC)."]}